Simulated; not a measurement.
{"formula": "La2Sc3Ga4", "space_group": "P2_1/c", "property": "orbital make-up of the electronic states", "method": {"name": "r²SCAN, with Löwdin's projections of the states", "program": "our DFT code", "known_error": "In our tests on 61 crystals, our DFT code and VASP agreed within 0.05 eV on a centre and 1 point on a share nine times in ten, but another choice of orbitals often changes a share by 10 to 60% of itself, and typically moves a centre by 0.1 eV, or by 0.3 for an early metal's d and 0.7 for a metal's p."}, "notes": ["Our DFT code projects the states on free atoms' orbitals, made orthogonal by Löwdin's method, and our own script averages over energy, so counts and shares are approximate.", "A shell's centre is the mean energy of the middle 80% of its filled states, over all its element's atoms, and its marks are the means around their 10% and 90% points. Its count includes its share of the bonds, so a formally empty shell has one too.", "Energies are from the Fermi level, and states are counted down to −12 eV, or −17 for La 5d, Sc 3d, Ga 4s and Ga 4p. A shell may have gaps between its marks, so its centre is a mean and needn't be a level. Weight in a distant band can pull a mark far out, and the centre too.", "Densities of states are of both spins, and are converged to about 5%, except beside narrow peaks and in dips. Those at the Fermi level are averaged over about 0.1 eV, so beside a steep edge they take in its tail.", "The rest of the states lies in shells that aren't named, such as most elements' outer s, or in no orbital, as between the atoms. Most metals' empty p shells aren't projected on, so their neighbours' counts and shares take in part of that weight.", "The d shells of La and Sc are wide enough to take in part of the neighbours' states, so their weight in the filled states and at the Fermi level can be too high.", "The f shell of La is empty in the free atom, so its count is mixed in from other states, and its weight in the filled states and at the Fermi level depends much on the projection."], "values": {"filled_shells": {"La 5d": {"electrons_per_atom": 2.2, "centre_eV": -1.65, "lower_mark_eV": -5.7, "upper_mark_eV": -0.3}, "La 4f": {"electrons_per_atom": 0.1, "centre_eV": -0.94, "lower_mark_eV": -3.6, "upper_mark_eV": -0.2}, "Sc 3d": {"electrons_per_atom": 1.6, "centre_eV": -1.18, "lower_mark_eV": -4.6, "upper_mark_eV": -0.2}, "Ga 4s": {"electrons_per_atom": 1.2, "centre_eV": -5.97, "lower_mark_eV": -7.4, "upper_mark_eV": -3.7}, "Ga 4p": {"electrons_per_atom": 2.5, "centre_eV": -1.48, "lower_mark_eV": -4.7, "upper_mark_eV": -0.3}}, "states_at_the_fermi_level_per_eV_per_atom": 0.6, "mean_states_per_eV_per_atom_in_ranges_from_the_fermi_level": {"−1.5 to 0 eV": 0.96, "−0.3 to 0 eV": 0.76, "0 to 0.3 eV": 0.49, "0 to 1.5 eV": 0.81}, "shares_at_the_fermi_level_percent": {"Sc 3d": 37, "Ga 4p": 33, "La 5d": 22, "La 4f": 2, "Ga 4s": 1, "the rest": 5}, "states_at_the_fermi_level_per_eV_per_atom_of_its_element": {"La 5d": 0.59, "La 4f": 0.06, "Sc 3d": 0.67, "Ga 4s": 0.012, "Ga 4p": 0.44}}, "structure": {"cell": {"a": 7.789, "b": 7.713, "c": 7.479, "beta": 107.92}, "sites": [["La", "4e", 0.3075, 0.1734, 0.4264], ["Sc", "2a", 0, 0, 0], ["Sc", "4e", 0.2486, 0.6752, 0.2509], ["Ga", "4e", -0.0003, 0.119, 0.6261], ["Ga", "4e", 0.4183, 0.54, 0.6262]], "relaxed_in": "r²SCAN", "starting_structure": "a calculated one from the Alexandria database"}, "ground_state": {"method": "r²SCAN", "program": "our DFT code", "energy_above_hull_meV_per_atom": 0, "magnetic_order": "none"}, "notes_on_the_results": {"notes": ["Within 1.5 eV of the Fermi level the density of states, per eV and atom and averaged over about 0.1 eV, is highest (1.36) at −0.65 eV. It stays above half of that from −1.28 to −0.12 eV. Within 1.5 eV of the Fermi level it is lowest (0.33) at the upper end of that range."]}, "run_times": {"this_property": ["Our DFT code, r²SCAN single point with density of states (18 atoms, 5×5×5 k-mesh, 9×9×9 k-mesh for the density of states): 1.8 min on 16 vCPUs (AMD EPYC)."]}}